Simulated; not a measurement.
{"formula": "Bi2S6O21", "space_group": "P-1", "property": "point defect", "of": {"defect": "interstitial Li"}, "method": {"name": "r²SCAN+rVV10 supercell at one k-point, searched from several starting structures in PBEsol, corrected for its size, and set against HSE06's band edges", "program": "VASP 6.6.1, with our DFT code for the band edges and the permittivity, and pydefect 0.10.1 for the correction"}, "notes": ["Charges from +1 to −3 were calculated, in a supercell of 116 atoms whose images lie 11.7 Å apart. There, at one mean-value k-point, away from Γ, VASP relaxed eleven defect structures with PBEsol, and then, with r²SCAN+rVV10, the best at each charge that the defect held. A relaxation stops, often at its first step in the second functional, once it is predicted to gain under 4 meV more in the first or 8 meV in the second, and that gain is counted. One that runs out of steps may have up to 50 meV left. The size correction (after Kumagai and Oba) uses a static permittivity of 10.0 to 16.1 by axis.", "Only its likeliest places were calculated, so a lower one may have been missed. Only the nearest neighbours are listed, so longer bonds may be left out. In such a compound of Bi, HSE06's gap may be too wide as well as too narrow, and the levels' depths err with it. The edges' error also passes into the formation energies of charged states, and of those with a shallow or localised carrier.", "The remaining notes are on the crystal's structure and ground state.", "A crystal with this formula and space group has been made, but this one began from another, predicted structure, and needn't have the same arrangement of atoms.", "Without spin–orbit coupling, a wide gap in r²SCAN+rVV10 of an oxide of Bi is typically within about 10% of the measured edge of absorption.", "With spin–orbit coupling a gap in r²SCAN+rVV10 is usually too narrow, so it needn't be nearer the real one than the gap without."], "caution": "Some of these results are doubtful; see the notes after them.", "structure": {"cell": {"a": 6.54, "b": 10.185, "c": 11.474, "alpha": 91.13, "beta": 97.35, "gamma": 94.39}, "sites": [["Bi", "2i", 0.0906, 0.0944, 0.2668], ["Bi", "2i", 0.3416, 0.4136, 0.7239], ["S", "2i", 0.0838, 0.8098, 0.4493], ["S", "2i", 0.1296, 0.446, 0.2349], ["S", "2i", 0.1658, 0.1698, 0.9296], ["S", "2i", 0.2218, 0.6736, 0.9089], ["S", "2i", 0.4247, 0.0672, 0.7746], ["S", "2i", 0.4673, 0.702, 0.5419], ["O", "2i", 0.0169, 0.5118, 0.6894], ["O", "2i", -0.0118, 0.0975, 0.8615], ["O", "2i", 0.0052, 0.4216, 0.1068], ["O", "2i", 0.029, 0.7978, 0.5672], ["O", "2i", 0.0706, 0.2474, 0.6423], ["O", "2i", 0.166, 0.9414, 0.4234], ["O", "2i", 0.1878, 0.7776, 0.8245], ["O", "2i", 0.1698, 0.165, 0.0545], ["O", "2i", 0.2127, 0.3225, 0.2698], ["O", "2i", 0.2107, 0.302, 0.8885], ["O", "2i", 0.2477, 0.7121, 0.0296], ["O", "2i", 0.2681, 0.7153, 0.4406], ["O", "2i", 0.2396, 0.0076, 0.7032], ["O", "2i", 0.2905, 0.5474, 0.2191], ["O", "2i", 0.3686, 0.5831, 0.8756], ["O", "2i", 0.381, 0.6272, 0.6325], ["O", "2i", 0.4115, 0.0191, 0.2044], ["O", "2i", 0.364, 0.0869, 0.9072], ["O", "2i", 0.4058, 0.3741, 0.5253], ["O", "2i", 0.4472, 0.1668, 0.4233], ["O", "2i", 0.5107, 0.803, 0.2637]], "relaxed_in": "r²SCAN+rVV10", "starting_structure": "a calculated one from the Alexandria database"}, "values": {"host_band_gap_eV": 6.02, "stable_charges": null, "transition_levels": [{"charges": "+1/-1", "above_valence_band_eV": null, "below_conduction_band_eV": null}], "formation_energy_with_fermi_level_at_valence_band_top_eV": {"+1": -2.24, "0": 2.56, "-1": null}, "formation_energy_with_fermi_level_in_mid_gap_eV": 0.77, "growth_for_these_energies": {"favours_the_defect": "most", "chemical_potentials_from_elements_at_0_K_eV": {"Li": -4.07}, "in_equilibrium_with": ["elemental S", "solid Bi₂(SO₄)₃ from the Materials Project", "solid Li₂S₂O₇ from the Materials Project"]}, "capture_of_a_carrier": {"charge_before": 0, "captures": "hole", "zero_phonon_line_eV": 4.8, "relaxation_energy_eV": 3.43, "mean_phonon_energy_meV": null, "huang_rhys_factor": null, "classical_barrier_to_nonradiative_capture_eV": null, "emission_peak_if_radiative_eV": 1.38, "emission_width_at_300_K_eV": 1.09}}, "ground_state": {"method": "r²SCAN+rVV10", "program": "our DFT code", "energy_above_hull_meV_per_atom": 0, "magnetic_order": "none"}, "notes_on_the_results": {"notes": ["Aligned by the mean electrostatic potential, HSE06's valence-band top lies 0.75 eV below r²SCAN+rVV10's, and its conduction-band bottom 0.34 eV above r²SCAN+rVV10's, whose gap is 4.92 eV with the supercell's settings. These values leave out spin–orbit coupling, which narrows the ground state's gap by 1.12 eV. Unless it is said below, a deep level stays put while those edges move, so its depth changes by that edge's shift.", "At a charge of +1, it has 4 O at 1.90 to 2.10 Å. At a charge of −2, with one unpaired electron and 83% of the atoms' spin on one Bi, it has 4 O at 1.92 to 2.07 Å, and one Bi atom has moved 1.4 Å away from it. At a charge of −3, it has 4 O at 1.96 to 2.07 Å, and one Bi atom has moved 1.4 Å away from it.", "At a charge of −1 it or the atoms near it can rearrange, but the best such structure that was found misses being stable by 0.68 eV where it comes nearest: it has 4 O at 1.80 to 2.15 Å, and one O atom has moved 1.1 Å away from it.", "From its element at 0 K, whatever else that would form, it costs 4.07 eV less.", "At a charge of 0 the defect can capture a hole from the valence-band top, which frees 4.80 eV. The atoms then rearrange, by 13.3 amu^½ Å in mass-weighted distance, and give 3.43 eV to phonons, so the emission peaks at 1.38 eV. Of that relaxation, 0.40 eV is the correction for the cell's size, mostly for the ions' polarisation beyond it. The motion and its forces are only those within the cell. An atom moves by 1.5 Å or more, so that distance is too long if a like site lies nearer. By the forces that set off that motion, the phonons' mean energy is 43 meV, and so the Huang–Rhys factor is 80. That makes the band 0.90 eV wide at half its height in the cold, and 1.09 eV at 300 K. The two states' parabolas cross 0.14 eV up, which is the classical barrier to capture without light. Any error in HSE06's gap passes into these energies. This capture is at the level (+1/0), 4.80 eV above the valence-band top and 1.22 eV below the conduction-band bottom. That isn't among the levels above, since the state at a charge of 0 misses being stable by 0.49 eV where it comes nearest. In that state, with one unpaired electron and 82% of the atoms' spin on one S and three O, it has 4 O at 1.97 to 2.12 Å. One pair of parabolas doesn't describe so long a move, so the phonons' energy, the Huang–Rhys factor and the barrier can't be trusted. The hole is taken from its band's edge, though by this method it first traps itself in this crystal, by 1.32 eV, which would lower the zero-phonon line by as much. In our tests in GaN, this method's emission peaks were 0.15 to 0.9 eV too low.", "At a charge of −2 or −3 the defect has more electrons than its kind usually holds. The extra electrons may be trapped on the host's atoms beside it, and no run shows whether they would be lower if trapped far away.", "The closed shell at a charge of −1 came out unstable beside a stable open one, from whose structure it wasn't started. So a lower form or spin of it may have been missed, and its energy and levels aren't settled. A charge more negative than 0 would be unusual for this defect, and isn't counted. Whether a charge more negative than −1 is stable isn't known, since that turns on an energy that this method can't give.", "These numbers aren't settled, and are only for information. The charges that came out stable are +1, −2 and −3. With the Fermi level at the valence-band top, the formation energy came out at 7.05 eV at a charge of −1, 10.68 eV at −2 and 15.88 eV at −3. Counted from the valence-band top, the runs put the level (+1/−2) at 4.31 eV and the level (−2/−3) at 5.20 eV.", "O₂ is taken as no richer than at 1000 K and 1 bar, and all else is at 0 K. With the Fermi level less than 2.24 eV above the valence-band top its energy is below zero, so it would form until it had pushed the Fermi level back.", "The remaining notes are on the crystal's structure and ground state.", "The crystal's relaxation moved far from the starting structure.", "The crystal's strongest bonds, judged by their lengths, formed layers before its relaxation, and now form a three-dimensional network.", "The ground state's band edges weren't searched for again with spin–orbit coupling, so its gap with that may be too wide."], "on_the_method": {"known_error": "This sort of defect wasn't checked systematically, but donors' levels deeper than 0.1 eV were 0.4 eV from measured ones on average, and anion vacancies' 0.6 eV; formation energies were 0.5 eV off for Schottky and Frenkel pairs, nearly all in halides, and a like calculation of neutral oxygen vacancies was 0.8 eV off."}}, "run_times": {"this_property": ["Our DFT code, r²SCAN single point, 2 runs (58 atoms): 14 s (16 k-points) and 39 s (60 k-points) on 16 vCPUs (AMD EPYC).", "Our DFT code, r²SCAN single point with band energies, 2 runs (58 atoms, 16 k-points): 20 s (bands at 14 k-points) and 51 s (bands at 63 k-points) on 16 vCPUs (AMD EPYC).", "Our DFT code, HSE06 single point with band energies (58 atoms, 8 k-points, bands at 1 k-point): 5.6 min on 32 vCPUs (AMD EPYC).", "Our DFT code, r²SCAN single point with band energies (58 atoms, 32 k-points, bands at 4 k-points): 27 s on 16 vCPUs (AMD EPYC).", "Our DFT code, r²SCAN DFPT Γ-point phonons, permittivity and Born charges with their ground state (58 atoms, 16 k-points, further k-points of its own for the field's response): 5.2 min on 16 vCPUs (AMD EPYC).", "pydefect, finite-size charge corrections, 16 runs: 3 to 9 s each on 4 vCPUs (AMD EPYC), summing to 87 s.", "Its runs, timed or not, include those on the perfect crystal, and any on an element, but not those behind its hull of competing phases."]}}